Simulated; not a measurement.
{"formula": "Ba3MnSb2O9", "space_group": "P-3m1", "property": "lattice thermal conductivity", "of": {"temperature_K": 300}, "method": {"name": "the phonons' Boltzmann equation with three-phonon, four-phonon and isotope scattering but none by electrons or spins, and wave-like tunnelling between branches, on forces from r²SCAN+U", "program": "The DFT code, phono3py 4.13 and FourPhonon 1.3, with our own scripts for the force constants", "known_error": "In our test of r²SCAN near 300 K on 44 crystals that are bonded in three dimensions, it lay typically 13% above single crystals' measured values and 50% above polycrystals', and one in ten was off by a factor of 2. None of those was a metal or a magnet, or held hydrogen."}, "notes": ["The crystal is taken as perfectly ordered, and any mixing of its elements on one kind of site, as in a solid solution, would usually lower the conductivity, and greatly if their masses differ widely.", "The conductivity is a mean over directions, for the perfect lattice as it is at 0 K, whether or not that survives to this temperature.", "The force constants were fitted to the forces in 44 randomly displaced supercells, without the long-range forces of Born charges, which need a gap.", "The strongest bonds set the cubic forces' share, which says little of a loosely held atom.", "The carriers' medians are weighted by the heat that each mode carries, and that of the free path needn't be the product of the other two. These medians follow whichever modes still carry the heat, so more scattering can raise them.", "Branches are counted from the lowest at each wavevector.", "The phonons' mesh has 567 wavevectors, and a listed mode's share of the heat is that of all its equivalent wavevectors together. The modes nearest Γ also stand for the longer waves that the mesh misses, so their shares, and those of the lowest frequencies, depend on the mesh.", "Tunnelling between branches is in the conductivity, and is left out of the shares of the heat and of the medians.", "An element's sites are numbered in the order in which the structure lists them.", "The heat capacity and the diffusivity too are the vibrations' alone.", "The supercells' electrons are smeared by 0.2 eV, which weakens any anomaly that comes from the Fermi surface.", "Wavevectors q are in the reciprocal axes of the conventional cell.", "The values leave out spin–orbit coupling.", "The remaining notes are on the crystal's structure and ground state.", "A non-collinear magnetic order, of which none was calculated, may be lower.", "In our tests on oxides of divalent Mn or Ni, the gap in r²SCAN with a U was mostly too narrow, by up to 1.8 eV.", "r²SCAN+U can choose the wrong magnetic order, or give one to a crystal that really has none."], "caution": "Some of these results are doubtful; see the notes after them.", "values": {"conductivity_W_per_m_K": 4.4, "conductivity_by_axis_W_per_m_K": {"a": 4.7, "b": 4.7, "c": 3.9}, "isotopically_pure_conductivity_W_per_m_K": 4.4, "conductivity_in_100_nm_grains_W_per_m_K": 3.2, "conductivity_by_axis_within_one_100_nm_grain_W_per_m_K": {"a": 3.4, "b": 3.4, "c": 2.8}, "frequency_below_which_heat_is_carried_in_100_nm_grains_cm-1": {"50%": 80, "90%": 301}, "percent_of_heat_by_the_lowest_three_branches_in_100_nm_grains": 59, "lattice_thermal_diffusivity_mm2_per_s": 1.8, "isochoric_heat_capacity_MJ_per_m3_K": 2.46, "heat_carriers": {"median_free_path_nm": 31, "median_speed_km_per_s": 3.0, "median_lifetime_ps": 8.3, "percent_of_heat_capacity_that_carries_half_the_heat": 0.71}, "frequency_below_which_heat_is_carried_cm-1": {"50%": 63, "90%": 209}, "percent_of_heat_by_frequency_cm-1": {"0 to 50": 37, "50 to 100": 37, "100 to 150": 8, "150 to 200": 8, "200 to 250": 2, "250 to 300": 2, "300 to 350": 2, "over 350": 5}, "percent_of_heat_by_branch": {"1": 19, "2": 23, "3": 29, "4": 1, "5": 2, "6": 1, "7 to 45": 26}, "modes_that_carry_the_most_heat": [{"branch": 3, "at": "q = (1/9, 0, 0)", "equivalent_wavevectors": 6, "frequency_cm-1": 44, "speed_km_per_s": 5.8, "lifetime_ps": 30, "percent_of_heat": 9.6}, {"branch": 3, "at": "q = (1/9, 0, 1/7)", "equivalent_wavevectors": 6, "frequency_cm-1": 58, "speed_km_per_s": 5.5, "lifetime_ps": 16, "percent_of_heat": 3.9}, {"branch": 2, "at": "q = (1/9, 0, 0)", "equivalent_wavevectors": 6, "frequency_cm-1": 25, "speed_km_per_s": 3.4, "lifetime_ps": 31, "percent_of_heat": 3.4}, {"branch": 3, "at": "q = (0, 0, 1/7)", "equivalent_wavevectors": 2, "frequency_cm-1": 41, "speed_km_per_s": 6.0, "lifetime_ps": 29, "percent_of_heat": 3.3}, {"branch": 3, "at": "q = (0, 1/9, 1/7)", "equivalent_wavevectors": 6, "frequency_cm-1": 55, "speed_km_per_s": 5.2, "lifetime_ps": 14, "percent_of_heat": 3.0}, {"branch": 1, "at": "q = (1/9, 0, 0)", "equivalent_wavevectors": 6, "frequency_cm-1": 23, "speed_km_per_s": 3.2, "lifetime_ps": 26, "percent_of_heat": 2.5}, {"branch": 1, "at": "q = (0, 1/9, 1/7)", "equivalent_wavevectors": 6, "frequency_cm-1": 35, "speed_km_per_s": 3.4, "lifetime_ps": 26, "percent_of_heat": 2.4}, {"branch": 3, "at": "q = (1/9, 1/9, 1/7)", "equivalent_wavevectors": 12, "frequency_cm-1": 80, "speed_km_per_s": 4.7, "lifetime_ps": 8.2, "percent_of_heat": 2.4}], "heat_capacity_weighted_anharmonic_linewidth_percent_of_frequency": 2.3, "cubic_forces_at_classical_thermal_displacements_percent_of_harmonic": 16, "four_phonon_percent_of_heat_carrying_phonons_scattering": 8, "tunnelling_percent_of_conductivity": 9}, "structure": {"cell": {"a": 5.817, "c": 7.161}, "sites": [["Ba", "1a", 0, 0, 0], ["Ba", "2d", "1/3", "2/3", 0.3432], ["Mn", "1b", 0, 0, 0.5], ["Sb", "2d", "1/3", "2/3", 0.8299], ["O", "3e", 0.5, 0, 0], ["O", "6i", 0.172, 0.828, 0.6796]], "relaxed_in": "r²SCAN+U (U = 1.7 eV on Mn)", "starting_structure": "a calculated one from the Alexandria database"}, "ground_state": {"method": "r²SCAN+U", "program": "dft", "energy_above_hull_meV_per_atom": 0, "magnetic_order": "antiferromagnetic"}, "notes_on_the_results": {"notes": ["The forces are those of the antiferromagnetic state that was calculated, at 0 K. Its spins or orbitals then have less symmetry than the crystal, so the fit averages the force constants over their domains, and misses the harmonic forces by 1.9%. Heat that the spins carry is left out, and so is their scattering of phonons. That scattering would lower the lattice's part, above all where the spins are disordered.", "In r²SCAN+U the crystal has no gap, or one of under 0.1 eV. Heat that electrons carry, which is most of a good metal's, is left out, and so is their scattering of phonons. In our test, InAs, InSb and black phosphorus, whose calculated gaps are under 0.1 eV, came within 13% of their measured conductivities. Cu, TiC and θ-TaN came within 15% of the lattice's part in published calculations that have that scattering, but W was 4 times as high. Al was about 2 to 3.5 times as high as published even without it. TiN, HfN, TaC and NbC, which were checked for their high values, were 4 to 9 times as high as published lattice parts.", "The conductivity would be 9% higher without four-phonon scattering, and unchanged in the relaxation-time approximation.", "Our own correction for the longest sound waves, which phono3py's mesh samples poorly, gives 14% of the conductivity.", "The grains' walls are taken to scatter every phonon. The conductivity in grains includes 0.39 W/(m K) of tunnelling, which was calculated again with the walls' scattering added to the modes' widths. The values by axis within one grain include tunnelling.", "Tunnelling isn't calculated again for the mean values without four-phonon scattering and with one isotope of each element, but is held at 0.39 W/(m K).", "By the fitted force constants, the lowest optical mode at Γ is 102 cm⁻¹, moving the atoms mostly along c, with 91% of its kinetic energy on Ba (68% on Ba1 and 23% on Ba2); and the lowest mode of the waves that double the cell, at A, is 62 cm⁻¹, moving the atoms mostly perpendicular to c, with 53% of its kinetic energy on Ba (35% on Ba1 and 18% on Ba2), 31% on Sb and 16% on O. A mode can be low because its atoms are heavy, so these shares needn't show which atom is held most loosely.", "A separate calculation of its harmonic spectrum, by frozen waves, found no imaginary mode at its own wavevectors."]}, "run_times": {"this_property": ["Drawing of randomly displaced supercells: 3 s on 4 vCPUs (AMD EPYC).", "r²SCAN+U single point, 48 runs (spin-polarised): from 64 s (90 atoms, 18 k-points) to 14 min (150 atoms, 32 k-points) on 16 vCPUs, summing to 4.0 h.", "phono3py and FourPhonon, phonon Boltzmann transport with three-phonon scattering and randomly sampled four-phonon processes, after a fit of force constants to given forces (15 atoms, 567 three-phonon q-points): 4.3 min on 16 vCPUs (AMD EPYC).", "Together these used 66 vCPU-hours."]}}